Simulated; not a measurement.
{"formula": "KAl2(PO4)2(OH)·4H2O", "space_group": "Pba2", "property": "Pockels effect", "method": {"name": "r²SCAN perturbation theory for χ⁽²⁾, the Raman tensors and the Born charges, and r²SCAN+rVV10 finite displacements for the vibrations at Γ, in a clamped cell at 0 K and at low optical frequency", "program": "The DFT code, with our own scripts for combining those by Veithen, Gonze and Ghosez's formula", "known_error": "In our tests on ten bulk crystals with gaps over 1.5 eV in r²SCAN, a main entry was typically 16% from the measured one and 0.6 to 1.3 times it, but three or four times off against films of AlN and GaN, and other entries were rougher."}, "notes": ["r is in Voigt's notation, with x, y and z along a, b and c. Symmetry gives the entries that aren't listed, and all change sign in the inverted crystal.", "Each largest value is over all polarisations of the light and directions of the field. The field's sense, which isn't given, is the one that makes r positive, and its parts' signs follow that.", "A field E changes the refractive index n by −n³rE/2.", "The groups that contain hydrogen are held in one orientation here. In a real crystal such groups often turn or are disordered, which can average their share of the effect away.", "The remaining notes are on the crystal's structure and ground state.", "The gap in r²SCAN+rVV10 is typically 20 to 30% too narrow, by our tests."], "values": {"largest_r_pm_per_V": 2.78, "largest_n3r_pm_per_V": 10.5, "largest_n3r_over_the_permittivity_along_the_field_pm_per_V": 1.49, "of_the_largest_r": {"light_polarised": "at θ = 46° from z and φ = 90° from x", "field": "at θ = 75° from z and φ = 90° from x", "electrons_part_pm_per_V": 0.39, "ions_part_pm_per_V": 2.39, "clamped_permittivity_along_the_field": 7.43, "vibrations_that_give_most": [{"frequency_cm-1": 184, "part_pm_per_V": 0.65, "kinetic_energy": "75% on O and 16% on H"}]}, "of_the_largest_n3r_over_the_permittivity": {"light_polarised": "at θ = 48° from z and φ = 90° from x", "field": "at θ = 50° from z and φ = 90° from x", "refractive_index": 1.558, "r_pm_per_V": 2.53, "electrons_part_pm_per_V": 0.39, "ions_part_pm_per_V": 2.15, "clamped_permittivity_along_the_field": 6.42, "vibrations_that_give_most": [{"frequency_cm-1": 184, "part_pm_per_V": 0.51, "kinetic_energy": "75% on O and 16% on H"}]}, "r_pm_per_V": {"r42": -2.69, "r51": -1.46, "r23": -1.04, "r13": -1.04, "r33": -0.4}, "electrons_parts_pm_per_V": {"r42": -0.36, "r51": -0.23, "r23": -0.36, "r13": -0.23, "r33": 0.06}, "ions_parts_pm_per_V": {"r42": -2.32, "r51": -1.23, "r23": -0.68, "r13": -0.81, "r33": -0.47}, "refractive_indices_for_light_polarised": {"along a": 1.556, "along b": 1.563, "along c": 1.553}}, "measured": ["Measured: refractive index 1.531 (minyulite, at 589 nm, least principal value).", "Measured: refractive index 1.538 (minyulite, at 589 nm, greatest principal value).", "Measured: refractive index 1.534 (minyulite, at 589 nm, middle principal value)."], "structure": {"cell": {"a": 9.239, "b": 9.784, "c": 5.455}, "sites": [["K", "2a", 0, 0, -0.0121], ["Al", "4c", 0.143, 0.3916, 0.0412], ["H", "2b", 0, 0.5, 0.3631], ["H", "4c", 0.0153, 0.7354, 0.3512], ["H", "4c", 0.1501, 0.2217, 0.3891], ["H", "4c", 0.2091, 0.8759, 0.4342], ["H", "4c", 0.2381, 0.5325, 0.4114], ["P", "4c", 0.1466, 0.6744, 0.7867], ["O", "2b", 0, 0.5, 0.1868], ["O", "4c", 0.0195, 0.3294, 0.8025], ["O", "4c", 0.0753, 0.2425, 0.2644], ["O", "4c", 0.1854, 0.7045, 0.5169], ["O", "4c", 0.2141, 0.5361, 0.8564], ["O", "4c", 0.202, 0.7867, 0.9573], ["O", "4c", 0.2288, 0.9519, 0.3199]], "relaxed_in": "r²SCAN+rVV10", "starting_structure": "a calculated one from the Materials Project"}, "ground_state": {"method": "r²SCAN+rVV10", "program": "dft", "energy_above_hull_meV_per_atom": 0, "magnetic_order": "none"}, "notes_on_the_results": {"notes": ["The electrons' response keeps r²SCAN's own gap, which is about 5.8 eV on its k-mesh, though a mesh can miss the band edges. The cell is clamped, as above its acoustic resonances, so the part that a piezoelectric strain adds is left out.", "The product n³r is largest for about the same light and field as r."]}, "run_times": {"this_property": ["r²SCAN DFPT Raman tensors and χ⁽²⁾ with their ground state (54 atoms, 12 k-points, 36-point k-mesh for the density and further k-points of its own for the field's response): 2.5 min on 16 vCPUs (Intel Xeon).", "r²SCAN+rVV10 finite-difference Γ-point phonons with their ground state (54 atoms, 24 k-points): 17 min on 16 vCPUs (Intel Xeon).", "r²SCAN DFPT permittivity and Born charges with their ground state (54 atoms, 24 k-points, further k-points of its own for the field's response): 24 s on 16 vCPUs (AMD EPYC).", "Together these used 5.4 vCPU-hours."]}}